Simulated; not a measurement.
{"formula": "TmNiO3", "space_group": "P2_1/c", "property": "effective masses", "method": {"name": "r²SCAN+U without spin–orbit coupling or phonons, as the bare bands' conductivity masses, averaged over each edge's carriers at 300 K", "program": "Our DFT code and BoltzTraP2 26.3.1", "known_error": "We have no test on magnets, whose masses depend strongly on the functional and the U."}, "notes": ["A carrier's mass is the harmonic mean over directions.", "The distance to the next band is the least at one k-point, among the states within 0.1 eV of the edge.", "A density-of-states mass is that of one band with both spins which would hold as many carriers.", "Real 4f levels, which are left out, can lie within the gap, and then take the place of a band edge.", "The moments are held in their order, which a real crystal may have lost at 300 K. Another order, even of nearly the same energy, can halve or double a heavy mass.", "These masses can depend strongly on the U, and with the same U two codes differed by a quarter in one of our tests. Real carriers in such a crystal may hop as small polarons, which are left out.", "Coordinates of k are in the reciprocal axes of the conventional cell.", "The remaining notes are on the crystal's structure and ground state.", "Tm is calculated as trivalent, with its 4f electrons held in the core, so their moment and levels are left out. Its PAW file is pslibrary's, regenerated with an added f projector that was set by agreement with VASP.", "Tm's empty 4f level may really lie below the conduction band, and narrow the gap.", "In our tests on oxides of divalent Mn or Ni, the gap in r²SCAN with a U was mostly too narrow, by up to 1.8 eV.", "r²SCAN+U can choose the wrong magnetic order, or give one to a crystal that really has none."], "caution": "Some of these results are doubtful; see the notes after them.", "structure": {"cell": {"a": 5.103, "b": 5.487, "c": 8.922, "beta": 124.69}, "sites": [["Tm", "4e", 0.2271, 0.0784, 0.7494], ["Ni", "2a", 0, 0, 0], ["Ni", "2d", 0.5, 0, 0.5], ["O", "4e", 0.144, 0.1872, 0.4468], ["O", "4e", 0.2611, 0.7031, 0.4432], ["O", "4e", 0.3673, 0.0357, 0.2565]], "relaxed_in": "r²SCAN+U (U = 2.4 eV on Ni)", "starting_structure": "a measured one from the Crystallography Open Database"}, "values": {"electron_mass_mₑ": 1.4, "electron_masses_by_direction_mₑ": {"along b": 0.96, "at 14° from [10−1]": 1.7, "at 22° from [101]": 2.3}, "electron_density_of_states_mass_mₑ": 3.3, "effective_density_of_conduction_states_at_300_K_per_cm3": 1.5e+20, "conduction_bottom_at": "near k = (0.34, 0.4, −0.31)", "distance_to_the_next_conduction_band_of_its_spin_eV": 0.0, "distance_to_the_conduction_bottom_of_the_other_spin_eV": 1.28, "hole_mass_mₑ": 0.78, "hole_masses_by_direction_mₑ": {"at 15° from the normal to the ab plane": 0.44, "along b": 1.1, "at 15° from a": 1.7}, "hole_density_of_states_mass_mₑ": 0.97, "effective_density_of_valence_states_at_300_K_per_cm3": 2.4e+19, "valence_top_at": "zone-boundary point k = (0.5, 0, 0)", "distance_to_the_next_valence_band_of_its_spin_eV": 0.0, "distance_to_the_valence_top_of_the_other_spin_eV": 0.76}, "ground_state": {"method": "r²SCAN+U", "program": "our DFT code", "energy_above_hull_meV_per_atom": 0, "magnetic_order_without_4f_moments": "ferromagnetic"}, "notes_on_the_results": {"notes": ["The gap of these bands, 0.44 eV, is well under HSE06's, 1.22, but HSE06 can overstate the gaps of such compounds, so either may be the nearer.", "The real crystal may be a metal, without these band edges."]}, "run_times": {"this_property": ["Our DFT code, r²SCAN+U single point with band energies, 7 runs (20 atoms, 192 k-points, spin-polarised): from 21 s (bands at 18 k-points) to 54 s (bands at 320 k-points) on 16 vCPUs, summing to 4.5 min.", "BoltzTraP2, band interpolation and Boltzmann transport (20 atoms, 8 bands, 590 irreducible k-points): 32 s on 4 vCPUs (Intel Xeon).", "Together these used 74 vCPU-minutes."]}}